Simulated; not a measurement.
{"formula": "MgCr6P4", "space_group": "P-6m2", "property": "surface energy and work function", "of": {"face": "(0 0 0 1)", "terminations": ["Cr3P3, with MgCr3P at 1.75 Å beneath it as cut", "MgCr3P, with Cr3P3 at 1.75 Å beneath it as cut"]}, "method": {"name": "r²SCAN on a slab", "program": "dft", "known_error": "In our r²SCAN tests on four faces of Fe and Ni, work functions were 0.25 to 1.0 eV too low, and Fe's mean surface energy matched measurement; other magnets' are untested."}, "notes": ["The slab was started in the crystal's magnetic order, and no other was tried at the face.", "The surface stress is rough: in our test on one face of a metal, it went from 0.8 to 1.9 N/m with the mesh and the thickness.", "The moments are sizes, for each element's outermost atoms, however deep those lie. Each is within a sphere whose radius is about 0.4 of its atom's shortest bond, so a change in that bond at the face changes the value by that alone.", "The slab's two sides differ, so its energy and stress are their means, and any pair of numbers is in the order of the terminations.", "The slab is bare and stoichiometric. A learned potential (PET-OMat) chose its cut and starting positions, from which r²SCAN relaxed it, with its middle held. A reconstruction may have been missed, and no other thickness was tried.", "The remaining notes are on the crystal's structure and ground state.", "r²SCAN puts the magnetic metals Cr, Fe and Co too low in energy beside many of their compounds, so one that has been made can seem unstable, most of all where that element is among its competing phases.", "r²SCAN can give a metal moments that are too large, or that the real one lacks, and can choose the wrong order.", "r²SCAN's large moments on Cr made several metals' volumes over 5% too large in our tests."], "caution": "The crystal's structure or ground state is in some doubt; see the notes after the results.", "values": {"mean_surface_energy_J_per_m2": 1.74, "work_function_eV": [4.62, 3.88], "mean_tensile_surface_stress_averaged_over_directions_N_per_m": -0.7, "outer_atoms_move_out_from_slab_middle_A": [{"Cr": -0.02, "P": -0.05}, {"Mg": -0.24, "Cr": -0.12, "P": -0.01}], "moment_within_spheres_of_topmost_atoms_μB": [{"Cr": 2.81}, {"Cr": 3.31}], "their_moment_within_spheres_in_the_crystal_μB": [{"Cr": 2.2}, {"Cr": 2.75}]}, "structure": {"cell": {"a": 7.097, "c": 3.498}, "sites": [["Mg", "1a", 0, 0, 0], ["Cr", "3j", 0.5397, 0.4603, 0], ["Cr", "3k", 0.2052, 0.7948, 0.5], ["P", "1c", "1/3", "2/3", 0], ["P", "3k", 0.8244, 0.1756, 0.5]], "relaxed_in": "r²SCAN", "starting_structure": "a calculated one from the Open Quantum Materials Database", "slab": {"atoms": 88, "thickness_A": 14.0, "surface_cell": {"a": 7.06, "b": 12.35, "gamma": 90.0}}}, "ground_state": {"method": "r²SCAN", "program": "dft", "energy_above_hull_meV_per_atom": 14, "magnetic_order": "antiferromagnetic"}, "notes_on_the_results": {"notes": ["The cut breaks 20.6 Cr–P (2.34 to 2.52 Å), 13.8 Cr–Cr (2.78 to 2.88 Å) and 6.9 Mg–P (2.77 to 2.79 Å) bonds per nm², for the two new faces together.", "The remaining notes are on the crystal's structure and ground state.", "A non-collinear magnetic order, of which none was calculated, is likely to be lower.", "In its magnetic order, a distortion strains the crystal by up to 0.5% and shifts atoms by up to 0.08 Å, which is averaged out in the structure that is given."]}, "run_times": {"this_property": ["The learned potential PET-OMat, first guess at the structure, which DFT may not use (22 atoms): 11 s on 4 vCPUs (AMD EPYC).", "The learned potential PET-OMat, screening and relaxations of candidate slabs, 5 runs: from 37 s (at most 96 atoms, 1 face) to 4.7 min (at most 135 atoms, 3 faces) on 16 vCPUs, summing to 13 min.", "r²SCAN relaxation in a fixed cell, 4 runs (spin-polarised, cell with vacuum): from 4.1 min (22 atoms, 66 k-points, 6 steps) to 87 min (88 atoms, 18 k-points, 8 steps) on 16 vCPUs (AMD EPYC), summing to 2.1 h.", "r²SCAN single point, 7 runs (spin-polarised): from 1.9 min (22 atoms, 128 k-points, cell with vacuum) to 62 min (44 atoms, 384 k-points) on 16 vCPUs (AMD EPYC), summing to 95 min.", "r²SCAN single point (88 atoms, 40 k-points, spin-polarised, cell with vacuum): 11 min on 32 vCPUs (AMD EPYC).", "Together these used 69 vCPU-hours.", "These runs were for 4 cuts of its faces together."]}}